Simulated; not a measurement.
{"formula": "Ba4InO", "space_group": "Cmcm", "property": "plasma frequency and Fermi velocity", "method": {"name": "r²SCAN+rVV10", "program": "The DFT code and BoltzTraP2 26.3.1", "known_error": "In our tests on 28 metals, its plasma frequencies missed the measured ones by 13% in the median and were mostly too high, most of all in the magnets Fe and FeSn, at 1.7 and 2.6 times the measured."}, "notes": ["BoltzTraP2 interpolated the bands from 602 irreducible k-points. The sums over the Fermi surface are at 300 K, without spin–orbit coupling. The plasma frequency is Drude's, unscreened. All electrons are taken to have one mean free path λ, which isn't calculated. Correlations that make electrons heavier are left out.", "These are the figures of the magnetic order that is given, and can change much with that order.", "The remaining notes are on the crystal's structure and ground state.", "r²SCAN+rVV10 can give a metal moments that are too large, or that the real one lacks, and can choose the wrong order."], "caution": "Some of these results are doubtful; see the notes after them.", "values": {"plasma_frequency_eV": 1.12, "rms_fermi_velocity_1e5_m_per_s": 3.09, "resistivity_times_mean_free_path_1e-16_ohm_m2": 132, "lowest_plasma_frequency_eV": 0.57, "highest_plasma_frequency_eV": 1.36, "resistivity_times_mean_free_path_along_best_axis_1e-16_ohm_m2": 96.8, "resistivity_times_mean_free_path_along_worst_axis_1e-16_ohm_m2": 414, "spin_polarisation_of_current_percent": 43}, "structure": {"cell": {"a": 5.581, "b": 20.223, "c": 7.759}, "sites": [["Ba", "4a", 0, 0, 0], ["Ba", "4c", 0, 0.4165, 0.25], ["Ba", "8f", 0, 0.1831, 0.0014], ["In", "4c", 0, 0.605, 0.25], ["O", "4c", 0, 0.9062, 0.25]], "relaxed_in": "r²SCAN+rVV10", "starting_structure": "a calculated one from the Alexandria database"}, "ground_state": {"method": "r²SCAN+rVV10", "program": "dft", "energy_above_hull_meV_per_atom": 27, "magnetic_order": "ferromagnetic", "kind_of_order_is_decided_in_this_method": false}, "notes_on_the_results": {"notes": ["The plasma frequency is 1.36 eV along c, 1.25 along a and 0.57 along b, with a root mean square of 1.12.", "The resistivity times λ is 96.8 × 10⁻¹⁶ Ω m² along c, 100 along a and 414 along b, with a harmonic mean of 132.", "The mean plasma frequency is 0.94 eV for the majority spin and 0.60 eV for the minority spin, which add in squares. In these sums the two spins have 0.15 and 0.03 states per eV and atom, with root-mean-square velocities of 2.86 and 4.08 × 10⁵ m/s. With one relaxation time, the current's spin polarisation is 43%, in favour of the majority spin.", "In this method it has few carriers, whose number rests on a slight overlap of the bands, so these figures are only rough."]}, "run_times": {"this_property": ["r²SCAN+rVV10 single point with band energies, 7 runs (12 atoms, 216 k-points, spin-polarised): from 34 s (bands at 40 k-points) to 76 s (bands at 602 k-points) on 16 vCPUs (AMD EPYC), summing to 5.9 min.", "BoltzTraP2, band interpolation and Boltzmann transport, 4 runs (12 atoms): from 3 s (17 bands, 40 irreducible k-points) to 5 s (18 bands, 602 irreducible k-points) on 4 vCPUs (Intel Xeon), summing to 15 s.", "Together these used 95 vCPU-minutes."]}}